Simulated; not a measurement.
{"formula": "CdSnAs2", "space_group": "I-42d", "property": "pair of antisites", "of": {"defect": "Cd and Sn on each other's sites", "charge": 0}, "method": {"name": "r²SCAN+rVV10 supercell, relaxed in a fixed cell", "program": "dft", "known_error": "It wasn't checked against measurement; in our tests larger cells changed it by up to 0.52 eV, and may change it by more where the two atoms aren't neighbours or leave their sites."}, "notes": ["Two nearby atoms of unlike elements, from among As, Cd and Sn, were exchanged in a supercell of 48 atoms that repeats every 11.4 Å, and all atoms were relaxed in the fixed cell.", "The values leave out spin–orbit coupling."], "caution": "The crystal's structure or ground state is in some doubt; see the notes after the results.", "values": {"energy_to_exchange_two_nearby_atoms_eV": 0.77}, "structure": {"cell": {"a": 6.116, "c": 11.964}, "sites": [["Cd", "4a", 0, 0, 0], ["Sn", "4b", 0, 0, 0.5], ["As", "8d", 0.2541, 0.25, 0.125]], "relaxed_in": "r²SCAN+rVV10", "starting_structure": "a calculated one from the Materials Project"}, "ground_state": {"method": "r²SCAN+rVV10", "program": "dft", "energy_above_hull_meV_per_atom": 0, "magnetic_order": "none"}, "notes_on_the_results": {"notes": ["The cheapest pair is Cd–Sn (4.28 Å), whose exchange takes 0.77 eV.", "The mean distance to the atoms that were nearest to each site goes from 2.64 to 2.65 Å with Sn on Cd's site (4 As) and from 2.61 to 2.61 Å with Cd on Sn's site (4 As).", "A learned potential (PET-OMat) gave DFT its first guesses, and found no other low minimum by pushing the atoms around this pair, leaving aside any in which it goes back. Also relaxed: Cd–Sn (4.32 Å), at the same energy; As–Sn (2.61 Å), 0.98 eV higher. Part of that comparison is only on the relaxation's coarser k-points. A further pair was relaxed only with that potential, which puts As–Cd (2.64 Å) higher, though it can misrank them.", "The remaining notes are on the crystal's structure and ground state.", "The ground state's bands, in r²SCAN+rVV10, touch or overlap only slightly, and that functional can close a real gap."]}, "run_times": {"this_property": ["The learned potential PET-OMat, relaxations of a supercell with an antisite pair (48 atoms, 4 defect positions): 49 s on 16 vCPUs (AMD EPYC).", "r²SCAN+rVV10 relaxation in a fixed cell, 4 runs (48 atoms, 12 k-points): from 58 s (4 steps) to 1.8 min (5 steps) on 16 vCPUs (AMD EPYC), summing to 5.1 min.", "r²SCAN+rVV10 single point, 3 runs: from 41 s (8 atoms, 720 k-points) to 5.0 min (48 atoms, 120 k-points) on 16 vCPUs (AMD EPYC), summing to 10 min.", "r²SCAN+rVV10 single point (8 atoms, 72 k-points): 24 s on 4 vCPUs (AMD EPYC).", "Together these used 4.3 vCPU-hours.", "Its runs, timed or not, include those on the perfect crystal."]}}